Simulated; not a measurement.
{"material": "amorphous SiO₂/largely crystalline HfO₂ with an oxide layer of 75% Ga and 25% Sc", "family": "dipole layers between amorphous silica and largely crystalline hafnia", "design": {"dopant": "Sc", "codopant": "Ga", "share": 75}, "added_cations_1e14_per_cm2": {"Ga": 5.44, "Sc": 1.81}, "method": "Learned potentials made this structure. NEP89 quenched the two films, and PET-MAD relaxed them, and then, with every mass set to 25 u, melted the middle of the stack at 5000 K, held it at 3200 K for 4.5 ps, cooled it to 1400 K in 9 ps and then to 100 K, and relaxed it. r²SCAN at 500 eV (PAW, Γ point, dipole correction) then relaxed it for up to 12 steps, towards 0.12 eV/Å. Atoms tagged 0 stayed where the potentials put them, and those tagged 2 moved as one body. The undoped stacks' and crystalline oxides' values were calculated beforehand in the DFT code, with the same PAW files. A threshold shift is the vacuum step of a blank, which is the same stack with a layer of HfO₂, less this stack's.", "check_against_measurements": "This method missed its check: for six elements, differences between mean shifts were 0.32 V off, where 0.25 was allowed and predicting no change gives 0.44. That supports a large change's direction, and not its size. The other quantities are unchecked. No measured shift was compared for Ga. Measured with Sc alone, in other stacks: −0.05 V for a whole film of its oxide, with fixed charge taken out (Adachi et al., ECS Transactions 11(4), 157, 2007).", "limits": "There is no silicon channel, gate metal or fixed charge, and the layer was put at the interface by hand. The potentials have no explicit long-range electrostatics. PET-MAD's energies favour large dipoles more than r²SCAN's do, so it probably exaggerates differences between layers. The slab's free faces can set its gap. The melt's height is fixed by an assumed volume for each oxide, which the added thickness mostly repeats.", "note": "This is one small glass. Its step scatters from glass to glass by 0.6 to 1.2 V, depending on the layer, so only the mean of many is a prediction. A state's shares are as the DFT code divides it among the atoms, and another division would give other shares.", "zero_of_the_shifts": "The blank only adds HfO₂ to HfO₂, which should shift nothing, yet its vacuum step lies 0.26 ± 0.05 V from that of the stack with no layer, for an unknown cause. So the zero of these shifts is unsure by about that much, and those from the blank were mostly more negative than the measured ones.", "threshold_shift_of_all_cells_V": {"mean": 0.043, "standard_error": 0.068, "cells": 127, "mean_from_the_stack_with_no_layer": 0.308}, "r2SCAN": {"vacuum_step_hafnia_less_silica_eV": -2.026, "slab_gap_eV": 4.093, "highest_filled_state_shares": {"O": 0.95, "Si": 0.03, "Hf": 0.0, "Sc": 0.0, "Ga": 0.02}, "lowest_empty_state_shares": {"O": 0.48, "Si": 0.01, "Hf": 0.19, "Sc": 0.06, "Ga": 0.25}, "threshold_shift_V": 0.442, "largest_force_left_eV_per_angstrom": 0.088, "dopants": {"Ga": {"effective_coordination_number": 4.0, "oxygen_bond_angstrom": 1.864, "share_of_its_oxygens_on_Si": 0.5, "share_of_its_oxygens_on_Hf": 0.5}, "Sc": {"effective_coordination_number": 5.53, "oxygen_bond_angstrom": 2.126, "share_of_its_oxygens_on_Si": 0.27, "share_of_its_oxygens_on_Hf": 0.73}}, "Si_O_Si_bridges": 43, "oxygens_on_one_Si": 11, "O_O_bonds": 0}, "structure_from_the_learned_potentials": {"cell_angstrom": [10.5, 10.5, 28.0], "elements": "O O Si O O O O Si O O O Si O O O Si O Si Si O O O O O O O Si O Si Si O O O Si O O Si O Si O Si O O O O Si O O Si O Si O O O O Si O O Si O O Si Si O O Si Si O Si Si O O O Hf O Hf O Hf Hf Hf Hf Hf O O O O O Hf O O O O O O O Hf O Hf O Hf O Hf O O Hf O Hf O Hf O O O Hf O O O O Hf O O O O O Hf O Hf Hf O O O Hf O Hf O O O O Hf O Hf O O O O O O O Sc O O Ga O Ga Ga O O Ga O O O Sc O Ga Ga", "tags": "01110110011110011111010011011001010100000110011000001100011110110000110111122212122222121112121122212221112212111122212212121121121111112222212111111111111111111111", "positions_angstrom": [[8.967, 6.445, 8.066], [1.626, 8.306, 14.118], [4.454, 3.093, 14.364], [4.922, 6.795, 9.642], [9.405, 0.626, 7.952], [8.615, 6.246, 12.279], [9.185, 4.821, 10.153], [9.169, 3.607, 6.197], [5.308, 5.463, 5.238], [5.728, 3.734, 13.209], [7.755, 8.9, 12.205], [7.595, 7.36, 11.694], [3.707, 7.719, 11.908], [7.286, 8.563, 7.83], [1.901, 3.538, 7.479], [1.121, 9.768, 13.605], [8.503, 0.301, 10.501], [2.072, 4.398, 8.915], [9.662, 10.449, 9.406], [2.683, 9.478, 9.516], [4.008, 9.13, 7.319], [3.688, 4.619, 8.904], [6.119, 5.39, 7.671], [0.86, 5.498, 8.74], [7.779, 0.813, 13.111], [2.024, 0.523, 13.999], [3.455, 10.267, 8.314], [4.273, 5.135, 11.491], [1.943, 10.352, 10.678], [6.698, 5.622, 6.119], [3.082, 10.198, 5.157], [0.597, 0.473, 9.989], [2.336, 0.606, 7.49], [7.493, 10.45, 11.738], [7.866, 4.524, 5.772], [5.463, 1.722, 14.372], [9.377, 0.523, 6.325], [7.292, 7.122, 5.764], [1.704, 3.716, 5.876], [3.676, 7.601, 5.023], [1.979, 0.696, 5.896], [1.323, 9.563, 11.969], [6.115, 6.856, 12.064], [3.804, 6.419, 7.203], [4.608, 0.813, 8.837], [1.343, 4.99, 11.818], [5.014, 2.648, 10.8], [8.884, 2.026, 5.873], [8.414, 7.812, 8.74], [9.402, 3.874, 7.782], [4.685, 5.792, 8.394], [0.396, 0.261, 5.748], [1.846, 4.019, 10.538], [3.47, 2.508, 15.605], [2.661, 4.949, 5.314], [9.754, 5.168, 8.687], [0.123, 4.007, 5.515], [8.071, 3.536, 12.208], [4.599, 3.662, 11.982], [3.472, 3.073, 13.024], [7.686, 7.394, 10.095], [7.172, 8.71, 6.196], [9.02, 4.72, 11.766], [3.207, 0.811, 11.102], [8.358, 9.813, 5.827], [4.127, 9.036, 5.702], [3.829, 6.07, 5.62], [2.122, 2.226, 5.32], [4.726, 6.68, 11.264], [4.721, 1.077, 10.488], [5.762, 9.239, 5.53], [9.628, 8.841, 9.105], [0.49, 6.795, 18.695], [8.772, 0.455, 15.342], [2.12, 5.409, 13.293], [3.919, 9.309, 21.442], [0.417, 5.428, 22.922], [2.166, 1.472, 22.545], [3.809, 8.37, 17.488], [7.414, 4.065, 21.452], [5.694, 5.695, 18.862], [2.167, 6.724, 22.55], [9.157, 5.475, 20.97], [7.419, 7.872, 22.977], [9.155, 0.224, 20.959], [0.417, 7.87, 22.972], [3.745, 9.557, 19.262], [0.416, 4.061, 21.447], [7.428, 1.54, 19.009], [7.649, 9.5, 19.226], [7.887, 2.335, 15.292], [5.67, 8.194, 21.161], [5.879, 4.268, 17.327], [2.166, 5.474, 20.966], [9.255, 1.597, 17.141], [0.434, 3.012, 17.563], [7.414, 2.62, 22.974], [7.416, 9.311, 21.442], [9.163, 2.948, 21.158], [9.103, 5.702, 18.869], [9.166, 8.194, 21.158], [0.416, 9.31, 21.443], [7.411, 0.178, 22.916], [2.218, 4.157, 17.371], [7.465, 8.372, 17.529], [0.351, 9.584, 19.355], [9.162, 1.474, 22.544], [5.665, 2.948, 21.16], [5.545, 0.463, 18.891], [5.668, 5.476, 20.968], [9.105, 4.253, 17.383], [5.641, 9.328, 17.741], [1.993, 0.286, 18.822], [5.759, 6.937, 16.861], [3.918, 0.175, 22.915], [2.168, 2.945, 21.155], [0.417, 2.618, 22.967], [0.418, 7.813, 16.97], [5.664, 0.225, 20.956], [3.917, 7.869, 22.972], [7.449, 4.297, 19.295], [2.167, 8.195, 21.158], [2.425, 6.758, 16.883], [5.668, 6.724, 22.555], [3.8, 1.544, 18.815], [7.486, 2.87, 17.527], [5.665, 1.47, 22.545], [7.137, 9.885, 15.718], [3.978, 6.875, 18.925], [0.409, 0.177, 22.915], [9.278, 0.324, 18.846], [5.759, 1.649, 17.144], [2.254, 5.639, 18.788], [7.664, 5.21, 15.058], [0.339, 3.827, 15.577], [3.986, 4.351, 19.269], [7.414, 5.428, 22.932], [9.166, 6.725, 22.554], [3.914, 2.617, 22.974], [3.917, 4.061, 21.449], [2.164, 0.222, 20.962], [1.944, 9.227, 17.375], [3.917, 5.427, 22.924], [1.644, 1.364, 17.046], [7.328, 6.877, 19.047], [0.416, 4.342, 19.248], [8.951, 6.969, 17.2], [4.047, 3.085, 17.548], [3.995, 10.067, 15.975], [0.238, 6.382, 15.531], [9.38, 5.086, 15.596], [0.388, 1.637, 19.143], [2.103, 7.328, 12.632], [2.663, 0.836, 15.607], [1.159, 6.513, 11.298], [10.476, 4.346, 12.394], [6.011, 5.452, 15.726], [10.147, 10.075, 14.235], [9.333, 9.502, 17.061], [5.951, 0.232, 11.178], [1.902, 5.154, 15.335], [4.446, 4.64, 15.153], [7.24, 2.598, 13.523], [5.594, 0.427, 15.662]]}, "structure_after_r2SCAN": {"cell_angstrom": [10.5, 10.5, 28.0], "elements": "O O Si O O O O Si O O O Si O O O Si O Si Si O O O O O O O Si O Si Si O O O Si O O Si O Si O Si O O O O Si O O Si O Si O O O O Si O O Si O O Si Si O O Si Si O Si Si O O O Hf O Hf O Hf Hf Hf Hf Hf O O O O O Hf O O O O O O O Hf O Hf O Hf O Hf O O Hf O Hf O Hf O O O Hf O O O O Hf O O O O O Hf O Hf Hf O O O Hf O Hf O O O O Hf O Hf O O O O O O O Sc O O Ga O Ga Ga O O Ga O O O Sc O Ga Ga", "tags": "01110110011110011111010011011001010100000110011000001100011110110000110111122212122222121112121122212221112212111122212212121121121111112222212111111111111111111111", "positions_angstrom": [[8.967, 6.445, 8.066], [1.512, 8.189, 14.101], [4.421, 2.922, 14.169], [4.917, 6.816, 9.63], [9.405, 0.626, 7.952], [8.605, 6.23, 12.265], [9.182, 4.826, 10.139], [9.169, 3.607, 6.197], [5.308, 5.463, 5.238], [5.693, 3.669, 13.086], [7.718, 8.876, 12.181], [7.579, 7.336, 11.675], [3.694, 7.67, 11.935], [7.286, 8.563, 7.83], [1.901, 3.538, 7.479], [1.021, 9.61, 13.45], [8.493, 0.267, 10.45], [2.064, 4.393, 8.89], [9.677, 10.426, 9.384], [2.689, 9.424, 9.475], [4.008, 9.13, 7.319], [3.676, 4.63, 8.905], [6.119, 5.39, 7.671], [0.86, 5.498, 8.74], [7.824, 0.791, 13.017], [1.848, 0.42, 13.812], [3.455, 10.267, 8.314], [4.276, 5.117, 11.418], [1.954, 10.262, 10.646], [6.698, 5.622, 6.119], [3.082, 10.198, 5.157], [0.602, 0.424, 10.013], [2.336, 0.606, 7.49], [7.49, 10.412, 11.672], [7.866, 4.524, 5.772], [5.458, 1.585, 14.117], [9.377, 0.523, 6.325], [7.292, 7.122, 5.764], [1.704, 3.716, 5.876], [3.676, 7.601, 5.023], [1.979, 0.696, 5.896], [1.354, 9.335, 11.856], [6.104, 6.827, 12.056], [3.804, 6.419, 7.203], [4.608, 0.813, 8.837], [1.303, 4.93, 11.746], [5.004, 2.619, 10.694], [8.884, 2.026, 5.873], [8.414, 7.812, 8.74], [9.402, 3.874, 7.782], [4.685, 5.792, 8.394], [0.396, 0.261, 5.748], [1.812, 3.955, 10.492], [3.444, 2.281, 15.362], [2.661, 4.949, 5.314], [9.754, 5.168, 8.687], [0.123, 4.007, 5.515], [8.041, 3.505, 12.087], [4.573, 3.633, 11.856], [3.438, 2.981, 12.842], [7.669, 7.384, 10.083], [7.172, 8.71, 6.196], [8.996, 4.712, 11.732], [3.215, 0.718, 11.101], [8.358, 9.813, 5.827], [4.127, 9.036, 5.702], [3.829, 6.07, 5.62], [2.122, 2.226, 5.32], [4.719, 6.667, 11.242], [4.713, 1.038, 10.47], [5.762, 9.239, 5.53], [9.643, 8.819, 9.1], [0.541, 6.544, 18.316], [8.743, 0.303, 15.069], [2.172, 5.307, 13.146], [3.947, 9.049, 21.114], [0.446, 5.168, 22.594], [2.194, 1.212, 22.217], [3.85, 8.115, 17.146], [7.443, 3.805, 21.124], [5.729, 5.463, 18.55], [2.196, 6.464, 22.222], [9.185, 5.215, 20.642], [7.447, 7.613, 22.649], [9.183, -0.036, 20.631], [0.445, 7.61, 22.645], [3.78, 9.287, 18.939], [0.445, 3.802, 21.119], [7.446, 1.27, 18.704], [7.668, 9.238, 18.903], [7.859, 2.221, 15.143], [5.698, 7.934, 20.833], [5.91, 4.042, 17.027], [2.194, 5.214, 20.639], [9.284, 1.39, 16.878], [0.452, 2.748, 17.305], [7.443, 2.36, 22.646], [7.445, 9.051, 21.114], [9.192, 2.688, 20.83], [9.155, 5.501, 18.539], [9.194, 7.934, 20.83], [0.444, 9.05, 21.116], [7.44, -0.082, 22.588], [2.23, 3.898, 17.11], [7.5, 8.148, 17.186], [0.373, 9.314, 19.031], [9.191, 1.214, 22.216], [5.693, 2.688, 20.833], [5.576, 0.203, 18.57], [5.696, 5.217, 20.64], [9.138, 4.048, 17.084], [5.662, 9.085, 17.409], [2.019, 0.005, 18.515], [5.792, 6.72, 16.513], [3.946, -0.085, 22.587], [2.197, 2.685, 20.827], [0.445, 2.358, 22.64], [0.471, 7.552, 16.545], [5.692, -0.035, 20.629], [3.946, 7.609, 22.644], [7.479, 4.054, 18.986], [2.195, 7.935, 20.83], [2.462, 6.491, 16.532], [5.697, 6.464, 22.227], [3.822, 1.279, 18.526], [7.508, 2.657, 17.263], [5.693, 1.211, 22.217], [7.126, 9.723, 15.419], [4.006, 6.624, 18.586], [0.437, -0.083, 22.587], [9.303, 0.068, 18.528], [5.759, 1.429, 16.862], [2.277, 5.408, 18.473], [7.683, 4.93, 14.764], [0.371, 3.469, 15.301], [4.026, 4.104, 18.962], [7.442, 5.168, 22.604], [9.194, 6.465, 22.226], [3.942, 2.357, 22.646], [3.945, 3.801, 21.121], [2.192, -0.038, 20.634], [1.988, 8.962, 17.053], [3.945, 5.167, 22.596], [1.659, 1.104, 16.792], [7.358, 6.632, 18.7], [0.43, 4.103, 18.954], [9.01, 6.787, 16.888], [4.071, 2.838, 17.29], [4.009, 9.849, 15.644], [0.254, 6.024, 15.231], [9.419, 4.72, 15.255], [0.409, 1.372, 18.876], [2.068, 7.247, 12.574], [2.667, 0.601, 15.352], [1.097, 6.455, 11.248], [10.438, 4.32, 12.383], [6.03, 5.21, 15.431], [10.006, 9.853, 13.919], [9.331, 9.31, 16.718], [5.946, 0.205, 11.162], [1.958, 4.832, 15.117], [4.382, 4.432, 15.005], [7.233, 2.579, 13.406], [5.588, 0.239, 15.355]]}, "run_times": ["melt and quench of 2 cells with the learned potential PET-MAD, 64 runs (164 atoms): 2,055 to 5,384 s each on 4 vCPUs (AMD EPYC, Intel Xeon).", "r²SCAN relaxation, 128 runs (164 atoms): 103 to 858 s each on 16 vCPUs (AMD EPYC, Intel Xeon).", "HSE06 single point, 4 runs (164 atoms): 388 to 704 s each on 16 vCPUs (AMD EPYC, Intel Xeon)."]}